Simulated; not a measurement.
{"formula": "C18H15Cl3PSb", "space_group": "P-1", "property": "spin–orbit splittings at the band edges", "method": {"name": "r²SCAN with spin–orbit coupling", "program": "dft", "known_error": "In our tests on 11 semiconductors with no atom heavier than tellurium, r²SCAN's split-off energies were typically 5% under the measured ones (in Carrier and Wei, arXiv:cond-mat/0403409), while its gaps are usually too narrow, and its spin splittings have had only one test against measurement (Sakano et al., arXiv:1205.3005)."}, "notes": ["The bands, and so the gap, were made self-consistent with spin–orbit coupling, with no atom moved.", "The crystal has an inversion, which with time reversal keeps every level twofold, so no band's spins are split.", "Coordinates of k are in the reciprocal axes of the conventional cell.", "The remaining notes are on the crystal's structure and ground state.", "In a crystal of molecules, the gap in r²SCAN+rVV10 was typically 35 to 45% narrower than by G₀W₀ in our tests."], "values": {"r²SCAN_gap_without_the_coupling_eV": 3.09, "r²SCAN_gap_with_the_coupling_eV": 3.06, "valence_top_at": "near k = (0.25, 0.12, −0.25)", "conduction_bottom_at": "zone-boundary point k = (0, 0, 0.5)", "valence_spin_splitting_meV": 0, "valence_spin_splitting_coefficient_α_eV_Å": 0, "conduction_spin_splitting_meV": 0, "conduction_spin_splitting_coefficient_α_eV_Å": 0}, "structure": {"cell": {"a": 10.47, "b": 10.482, "c": 10.518, "alpha": 92.91, "beta": 115.64, "gamma": 114.56}, "sites": [["C", "2i", 0.0449, 0.1544, 0.1134], ["C", "2i", 0.0949, 0.2076, 0.6358], ["C", "2i", 0.1112, 0.2084, 0.0255], ["C", "2i", 0.146, 0.1684, 0.2591], ["C", "2i", 0.1616, 0.3565, 0.6497], ["C", "2i", 0.1696, 0.5526, 0.2607], ["C", "2i", 0.1897, 0.1398, 0.6597], ["C", "2i", 0.196, 0.6904, 0.2441], ["C", "2i", 0.2282, 0.5329, 0.4], ["C", "2i", 0.2776, 0.2757, 0.0828], ["C", "2i", 0.2795, 0.809, 0.3671], ["C", "2i", 0.3129, 0.2355, 0.3175], ["C", "2i", 0.314, 0.6521, 0.5238], ["C", "2i", 0.3244, 0.4382, 0.6871], ["C", "2i", 0.3381, 0.7905, 0.5071], ["C", "2i", 0.3511, 0.2205, 0.6961], ["C", "2i", 0.3794, 0.2898, 0.2294], ["C", "2i", 0.4189, 0.3699, 0.7101], ["Sb", "2i", 0.4093, 0.7818, 0.9279], ["P", "2i", 0.4068, 0.6316, 0.7052], ["H", "2i", 0.0311, 0.8549, 0.3934], ["H", "2i", 0.0333, 0.1978, 0.9118], ["H", "2i", 0.0852, 0.8983, 0.9321], ["H", "2i", 0.0952, 0.128, 0.3286], ["H", "2i", 0.0873, 0.4088, 0.6318], ["H", "2i", 0.1036, 0.4599, 0.1651], ["H", "2i", 0.1385, 0.0238, 0.6504], ["H", "2i", 0.1528, 0.7056, 0.1352], ["H", "2i", 0.2079, 0.4253, 0.4119], ["H", "2i", 0.3003, 0.9166, 0.3536], ["H", "2i", 0.3276, 0.3191, 0.0134], ["H", "2i", 0.3909, 0.2459, 0.4311], ["H", "2i", 0.4039, 0.883, 0.603], ["H", "2i", 0.4246, 0.1676, 0.7135], ["H", "2i", 0.4552, 0.5678, 0.2608], ["Cl", "2i", 0.1829, 0.7915, 0.7407], ["Cl", "2i", 0.2323, 0.5548, 0.9523], ["Cl", "2i", 0.3953, 0.9666, 0.1217]], "relaxed_in": "r²SCAN+rVV10", "starting_structure": "a measured one from the Crystallography Open Database"}, "ground_state": {"method": "r²SCAN+rVV10", "program": "dft", "energy_above_hull_meV_per_atom": 150, "magnetic_order": "none"}, "notes_on_the_results": {"notes": ["Without the coupling, neither edge is a threefold level that lies clear of the other bands, so no split-off energy is given."]}, "run_times": {"this_property": ["r²SCAN single point, 2 runs (76 atoms): 13 s (48 k-points) and 19 s (12 k-points) on 16 vCPUs.", "r²SCAN single point with band energies, 3 runs (76 atoms, 12 k-points): from 9 s (bands at 15 k-points) to 19 s (bands at 38 k-points) on 16 vCPUs, summing to 45 s.", "r²SCAN+SOC single point with band energies (76 atoms, 12 k-points, with a search for the band edges over many further k-points): 51 s on 16 vCPUs (Intel Xeon).", "Together these used 34 vCPU-minutes."]}}